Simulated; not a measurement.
{"formula": "Ag3NbO4", "space_group": "Pmn2_1", "property": "spin–orbit splittings at the band edges", "method": {"name": "r²SCAN with spin–orbit coupling", "program": "dft", "known_error": "In our tests on 11 semiconductors with no atom heavier than tellurium, r²SCAN's split-off energies were typically 5% under the measured ones (in Carrier and Wei, arXiv:cond-mat/0403409), while its gaps are usually too narrow, and its spin splittings have had only one test against measurement (Sakano et al., arXiv:1205.3005)."}, "notes": ["The bands, and so the gap, were made self-consistent with spin–orbit coupling, with no atom moved.", "The remaining notes are on the crystal's structure and ground state.", "r²SCAN puts Cu's and Ag's filled d levels too high, so such a compound's gap is typically 0.8 to 1.5 eV too narrow, and can close."], "caution": "The crystal's structure or ground state is in some doubt; see the notes after the results.", "structure": {"cell": {"a": 7.294, "b": 6.641, "c": 5.384}, "sites": [["Ag", "2a", 0, 0.1925, 0], ["Ag", "4b", 0.1957, 0.1795, 0.4944], ["Nb", "2a", 0, 0.7019, 0.4383], ["O", "2a", 0, 0.4389, 0.5427], ["O", "2a", 0, 0.7101, 0.1], ["O", "4b", 0.2131, 0.8355, 0.5501]], "relaxed_in": "r²SCAN", "starting_structure": "a calculated one from the Alexandria database"}, "values": {"r²SCAN_gap_without_the_coupling_eV": 1.47, "r²SCAN_gap_with_the_coupling_eV": 1.46, "valence_top_at": "Γ", "conduction_bottom_at": "Γ", "valence_spin_splitting_meV": 0, "valence_spin_splitting_coefficient_α_eV_Å": "under 0.05", "conduction_spin_splitting_meV": 0, "conduction_spin_splitting_coefficient_α_eV_Å": "under 0.05"}, "ground_state": {"method": "r²SCAN", "program": "dft", "energy_above_hull_meV_per_atom": 90, "magnetic_order": "none"}, "notes_on_the_results": {"notes": ["Without the coupling, neither edge is a threefold level that lies clear of the other bands, so no split-off energy is given.", "Spins at the valence edge: the band's two branches lie within 1 meV of each other. Near Γ they have no splitting that is linear in k, or one with a coefficient under 0.05 eV Å. The fit gives about 0.036, which is too small to be resolved here.", "Spins at the conduction edge: the band's two branches lie within 1 meV of each other. Near Γ they have no splitting that is linear in k, or one with a coefficient under 0.05 eV Å. The fit gives about 0.024, which is too small to be resolved here.", "The remaining notes are on the crystal's structure and ground state.", "Another structure of this formula, one built by analogy with a form of Ag₃VO₄, in space group C2/c, lies 35 meV per atom below the crystal."]}, "run_times": {"this_property": ["r²SCAN+SOC single point with band energies (16 atoms, 48 k-points, with a search for the band edges over many further k-points): 81 s on 16 vCPUs (AMD EPYC)."]}}